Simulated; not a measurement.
{"material": "amorphous SiO₂/largely crystalline HfO₂ with an oxide layer of Tl, at 10.9×10¹⁴ cations/cm²", "family": "thinner and thicker dipole layers between amorphous silica and largely crystalline hafnia", "design": {"dopant": "Tl", "codopant": null, "share": 50, "cations": 12}, "added_cations_1e14_per_cm2": {"Tl": 10.88}, "method": "Learned potentials made this structure. NEP89 quenched the two films, and PET-MAD relaxed them, and then, with every mass set to 25 u, melted the middle of the stack at 5000 K, held it at 3200 K for 4.5 ps, cooled it to 1400 K in 9 ps and then to 100 K, and relaxed it. r²SCAN at 500 eV (PAW, Γ point, dipole correction) then relaxed it for up to 12 steps, towards 0.12 eV/Å. Atoms tagged 0 stayed where the potentials put them, and those tagged 2 moved as one body. The undoped stacks' and crystalline oxides' values were calculated beforehand in the DFT code, with the same PAW files. A threshold shift is the vacuum step of a blank, which is the same stack with a layer of HfO₂, less this stack's. The blank's layer has as many cations as this one. What HSE06 adds to the blank is taken from a blank with eight. No cell was tested for whether bonds still join the silica to the hafnia.", "check_against_measurements": "At this dose the method failed its check. With La, Al and Y, mean shifts from the blank were 0.37 V off, where predicting no shift gives 0.29, though the three came out in the measured order. From the stack with no layer, which wasn't the check's zero, they were 0.20 V off. The measured values were interpolated or scaled from other doses, and the other elements and quantities are unchecked at this one. No measured shift was compared for Tl.", "limits": "There is no silicon channel, gate metal or fixed charge, and the layer was put at the interface by hand. The potentials have no explicit long-range electrostatics. PET-MAD's energies favour large dipoles more than r²SCAN's do, so it probably exaggerates differences between layers. The slab's free faces can set its gap. The melt's height is fixed by an assumed volume for each oxide, which the added thickness mostly repeats.", "note": "This is one small glass. Its step scatters from glass to glass by 0.6 to 1.2 V, depending on the layer, so only the mean of many is a prediction. A state's shares are as the DFT code divides it among the atoms, and another division would give other shares.", "zero_of_the_shifts": "The blank only adds HfO₂ to HfO₂, which should shift nothing, yet its vacuum step lies 0.41 ± 0.05 V from that of the stack with no layer, for an unknown cause. So the zero of these shifts is unsure by about that much, and those from the blank were mostly more negative than the measured ones.", "threshold_shift_of_all_cells_V": {"mean": -1.462, "standard_error": 0.076, "cells": 119, "mean_from_the_stack_with_no_layer": -1.042}, "r2SCAN": {"vacuum_step_hafnia_less_silica_eV": -0.582, "slab_gap_eV": 2.88, "highest_filled_state_shares": {"O": 0.75, "Si": 0.02, "Hf": 0.01, "Tl": 0.22}, "lowest_empty_state_shares": {"O": 0.33, "Si": 0.0, "Hf": 0.17, "Tl": 0.5}, "threshold_shift_V": -1.145, "largest_force_left_eV_per_angstrom": 0.076, "dopants": {"Tl": {"effective_coordination_number": 3.51, "oxygen_bond_angstrom": 2.637, "share_of_its_oxygens_on_Si": 0.37, "share_of_its_oxygens_on_Hf": 0.63}}, "Si_O_Si_bridges": 48, "oxygens_on_one_Si": 2, "O_O_bonds": 0}, "structure_from_the_learned_potentials": {"cell_angstrom": [10.5, 10.5, 30.0], "elements": "O O O Si O Si Si Si Si O O O Si O O Si O O Si O Si O O Si O Si O Si O Si O O O O O Si O O Si O Si O O O O O O Si O O O O O O O Si O Si Si Si Si O Si O O O O O Si O O O O Hf O Hf Hf O O O O O O O O O Hf Hf O O O Hf O Hf O O O O Hf O Hf O O O Hf O Hf Hf O O O O Hf Hf Hf O Hf Hf O Hf O O O Hf Hf Hf O O O Hf O Hf O O O O O O O O Hf O O O Tl Tl O O Tl Tl Tl O O O Tl Tl Tl O Tl Tl Tl Tl", "tags": "101001111001011111000011000010001111110101010010000100011110101101010100221221221222211121211122222122112111212212211112111122121221112121111222111111111111111111", "positions_angstrom": [[2.177, 4.526, 10.222], [8.64, 5.703, 7.358], [2.211, 9.758, 8.991], [5.654, 4.928, 6.549], [6.681, 10.021, 8.658], [6.089, 1.024, 8.968], [1.611, 4.276, 11.723], [2.528, 7.093, 12.031], [1.182, 4.585, 8.947], [6.353, 4.644, 7.995], [8.553, 8.902, 7.24], [8.422, 3.315, 11.707], [1.719, 0.686, 8.34], [8.323, 0.718, 11.842], [8.832, 6.119, 11.471], [9.412, 10.207, 11.201], [4.864, 1.062, 10.014], [0.384, 0.297, 11.614], [2.967, 1.622, 5.77], [2.766, 3.223, 5.459], [8.082, 9.222, 8.738], [2.188, 3.916, 7.828], [8.009, 7.783, 9.469], [1.686, 1.242, 11.211], [8.873, 7.211, 5.211], [7.969, 4.474, 8.205], [9.904, 9.843, 5.199], [2.728, 4.519, 6.413], [0.061, 4.597, 11.986], [0.227, 0.651, 5.74], [0.451, 7.987, 6.581], [4.494, 1.259, 5.277], [4.432, 0.973, 13.435], [9.197, 10.087, 9.589], [7.953, 4.679, 9.776], [2.893, 8.301, 9.225], [1.455, 1.627, 9.633], [6.53, 7.482, 11.483], [8.563, 2.838, 5.817], [3.043, 0.461, 11.514], [8.208, 5.837, 5.788], [7.296, 1.894, 9.682], [2.876, 1.287, 7.364], [6.03, 2.05, 11.966], [8.455, 3.114, 7.431], [5.592, 3.574, 5.683], [1.724, 1.948, 16.167], [9.53, 8.482, 6.027], [0.432, 0.506, 7.356], [6.58, 5.996, 5.74], [1.726, 0.815, 5.078], [2.184, 7.449, 10.449], [4.114, 5.325, 6.674], [0.811, 6.047, 8.367], [7.326, 1.817, 5.402], [8.116, 7.491, 11.052], [5.45, 9.796, 11.78], [4.738, 0.814, 11.781], [5.136, 8.323, 11.238], [1.43, 6.865, 7.115], [7.509, 2.024, 11.302], [1.761, 5.754, 5.964], [9.237, 4.548, 10.884], [10.257, 4.073, 9.56], [8.563, 4.352, 5.132], [4.111, 7.51, 12.219], [5.712, 1.647, 7.516], [4.468, 8.323, 9.735], [5.797, 2.002, 5.945], [8.998, 8.703, 11.77], [2.737, 7.598, 7.745], [9.898, 2.016, 5.436], [8.23, 3.054, 23.108], [9.704, 10.052, 24.493], [1.062, 9.852, 16.94], [9.706, 3.053, 24.493], [1.866, 8.302, 23.39], [7.121, 8.193, 21.338], [0.5, 4.801, 24.861], [2.98, 6.552, 23.105], [0.443, 4.789, 16.374], [5.7, 6.554, 22.911], [8.558, 1.304, 24.922], [3.307, 4.803, 24.919], [8.228, 6.556, 23.109], [3.194, 7.347, 17.984], [0.624, 3.048, 20.644], [1.176, 9.936, 20.711], [0.499, 8.303, 24.864], [6.232, 2.99, 19.203], [5.699, 10.053, 22.912], [4.652, 8.521, 18.289], [3.562, 2.498, 17.878], [2.57, 6.517, 19.8], [0.453, 3.052, 22.905], [5.748, 1.302, 24.868], [2.982, 3.053, 23.105], [8.559, 8.305, 24.922], [4.453, 3.052, 24.495], [9.99, 9.634, 19.733], [7.117, 1.304, 23.397], [3.306, 1.304, 24.918], [2.475, 5.455, 12.476], [5.568, 7.952, 16.518], [7.118, 4.804, 23.395], [2.611, 10.05, 19.388], [5.82, 6.77, 20.767], [7.885, 3.858, 19.752], [0.45, 10.052, 22.906], [9.171, 2.628, 20.607], [0.451, 6.553, 22.906], [8.56, 4.805, 24.921], [2.516, 0.638, 17.686], [7.115, 8.304, 23.398], [1.869, 4.801, 23.39], [4.348, 10.32, 17.399], [4.591, 4.074, 18.555], [1.502, 3.441, 17.532], [8.941, 7.411, 17.177], [4.45, 10.052, 24.496], [0.737, 7.065, 18.736], [8.105, 5.076, 18.139], [1.638, 4.799, 21.106], [6.883, 6.474, 17.008], [1.868, 1.303, 23.389], [9.704, 6.553, 24.493], [7.351, 6.174, 15.119], [5.748, 4.802, 24.866], [4.194, 7.871, 20.289], [4.451, 6.551, 24.496], [5.703, 3.052, 22.911], [9.956, 9.093, 17.796], [2.63, 4.87, 18.358], [6.34, 7.381, 18.879], [3.306, 8.303, 24.917], [1.695, 8.103, 21.223], [0.499, 1.304, 24.861], [1.203, 1.956, 18.885], [1.65, 1.348, 21.324], [7.135, 5.052, 21.126], [10.05, 5.787, 17.803], [2.978, 10.053, 23.106], [8.228, 10.054, 23.109], [5.747, 8.303, 24.87], [3.913, 2.911, 14.523], [10.241, 0.871, 15.195], [4.393, 5.327, 20.132], [5.427, 5.056, 17.109], [8.215, 4.093, 14.604], [9.605, 6.752, 20.916], [3.064, 9.684, 14.346], [8.629, 10.305, 17.155], [1.819, 2.68, 12.059], [1.612, 7.894, 13.04], [3.399, 6.351, 15.76], [5.267, 4.569, 10.465], [10.275, 6.71, 13.907], [10.484, 4.179, 18.955], [6.912, 8.527, 14.415], [7.579, 10.232, 20.168], [6.518, 1.012, 16.604], [4.437, 1.336, 20.902]]}, "structure_after_r2SCAN": {"cell_angstrom": [10.5, 10.5, 30.0], "elements": "O O O Si O Si Si Si Si O O O Si O O Si O O Si O Si O O Si O Si O Si O Si O O O O O Si O O Si O Si O O O O O O Si O O O O O O O Si O Si Si Si Si O Si O O O O O Si O O O O Hf O Hf Hf O O O O O O O O O Hf Hf O O O Hf O Hf O O O O Hf O Hf O O O Hf O Hf Hf O O O O Hf Hf Hf O Hf Hf O Hf O O O Hf Hf Hf O O O Hf O Hf O O O O O O O O Hf O O O Tl Tl O O Tl Tl Tl O O O Tl Tl Tl O Tl Tl Tl Tl", "tags": "101001111001011111000011000010001111110101010010000100011110101101010100221221221222211121211122222122112111212212211112111122121221112121111222111111111111111111", "positions_angstrom": [[2.168, 4.523, 10.218], [8.64, 5.703, 7.358], [2.198, 9.757, 8.979], [5.654, 4.928, 6.549], [6.681, 10.021, 8.658], [6.089, 1.023, 8.967], [1.596, 4.288, 11.719], [2.511, 7.115, 12.028], [1.176, 4.582, 8.945], [6.353, 4.644, 7.995], [8.553, 8.902, 7.24], [8.409, 3.313, 11.7], [1.719, 0.686, 8.34], [8.31, 0.71, 11.819], [8.806, 6.118, 11.462], [9.409, 10.209, 11.184], [4.861, 1.061, 10.004], [0.375, 0.305, 11.59], [2.967, 1.622, 5.77], [2.766, 3.223, 5.459], [8.082, 9.222, 8.738], [2.188, 3.916, 7.828], [8.01, 7.783, 9.463], [1.676, 1.252, 11.199], [8.873, 7.211, 5.211], [7.969, 4.474, 8.205], [9.904, 9.843, 5.199], [2.728, 4.519, 6.413], [0.044, 4.599, 11.977], [0.227, 0.651, 5.74], [0.451, 7.987, 6.581], [4.494, 1.259, 5.277], [4.362, 1.028, 13.413], [9.2, 10.091, 9.573], [7.943, 4.672, 9.774], [2.889, 8.306, 9.224], [1.442, 1.637, 9.62], [6.527, 7.512, 11.475], [8.563, 2.838, 5.817], [3.034, 0.475, 11.473], [8.208, 5.837, 5.788], [7.288, 1.902, 9.676], [2.876, 1.287, 7.364], [6.02, 2.043, 11.956], [8.455, 3.114, 7.431], [5.592, 3.574, 5.683], [1.653, 1.999, 16.032], [9.53, 8.482, 6.027], [0.432, 0.506, 7.356], [6.58, 5.996, 5.74], [1.726, 0.815, 5.078], [2.172, 7.459, 10.441], [4.114, 5.325, 6.674], [0.811, 6.047, 8.367], [7.326, 1.817, 5.402], [8.107, 7.497, 11.048], [5.417, 9.804, 11.801], [4.714, 0.826, 11.771], [5.124, 8.332, 11.24], [1.43, 6.865, 7.115], [7.499, 2.021, 11.298], [1.761, 5.754, 5.964], [9.224, 4.55, 10.887], [10.244, 4.084, 9.553], [8.563, 4.352, 5.132], [4.104, 7.499, 12.2], [5.712, 1.647, 7.516], [4.461, 8.346, 9.734], [5.797, 2.002, 5.945], [9.005, 8.706, 11.749], [2.737, 7.598, 7.745], [9.898, 2.016, 5.436], [8.18, 3.092, 22.972], [9.654, 10.091, 24.356], [1.019, 9.9, 16.786], [9.656, 3.091, 24.356], [1.817, 8.341, 23.253], [7.089, 8.228, 21.199], [0.45, 4.839, 24.724], [2.93, 6.591, 22.968], [0.381, 4.854, 16.248], [5.651, 6.593, 22.774], [8.509, 1.342, 24.785], [3.258, 4.841, 24.782], [8.178, 6.594, 22.972], [3.165, 7.393, 17.859], [0.571, 3.081, 20.51], [1.12, 9.971, 20.58], [0.449, 8.342, 24.727], [6.207, 3.036, 19.042], [5.65, 10.091, 22.775], [4.611, 8.572, 18.181], [3.514, 2.542, 17.709], [2.53, 6.559, 19.674], [0.403, 3.09, 22.768], [5.698, 1.341, 24.731], [2.932, 3.091, 22.968], [8.509, 8.343, 24.785], [4.404, 3.09, 24.358], [9.929, 9.671, 19.607], [7.067, 1.342, 23.26], [3.257, 1.342, 24.782], [2.444, 5.479, 12.461], [5.529, 8.016, 16.404], [7.069, 4.842, 23.258], [2.553, 10.093, 19.254], [5.788, 6.796, 20.632], [7.862, 3.898, 19.594], [0.401, 10.09, 22.769], [9.119, 2.65, 20.466], [0.401, 6.592, 22.77], [8.51, 4.844, 24.784], [2.466, 0.687, 17.567], [7.065, 8.343, 23.262], [1.819, 4.84, 23.253], [4.295, 10.372, 17.273], [4.548, 4.108, 18.408], [1.448, 3.498, 17.392], [8.901, 7.474, 17.05], [4.401, 10.091, 24.359], [0.702, 7.106, 18.611], [8.051, 5.121, 17.984], [1.595, 4.834, 20.954], [6.844, 6.533, 16.887], [1.818, 1.342, 23.252], [9.654, 6.592, 24.356], [7.333, 6.253, 14.996], [5.698, 4.84, 24.729], [4.155, 7.902, 20.171], [4.402, 6.59, 24.359], [5.653, 3.09, 22.774], [9.917, 9.148, 17.663], [2.598, 4.912, 18.207], [6.312, 7.425, 18.757], [3.256, 8.341, 24.78], [1.651, 8.142, 21.079], [0.449, 1.342, 24.724], [1.171, 2.007, 18.752], [1.594, 1.386, 21.186], [7.104, 5.082, 20.969], [10.001, 5.842, 17.686], [2.929, 10.092, 22.969], [8.178, 10.092, 22.972], [5.697, 8.341, 24.734], [3.786, 2.952, 14.489], [10.251, 0.844, 15.015], [4.362, 5.357, 19.985], [5.393, 5.108, 16.976], [8.084, 4.108, 14.607], [9.559, 6.814, 20.782], [3.301, 9.572, 14.356], [8.599, 10.367, 17.024], [1.802, 2.689, 12.046], [1.619, 7.938, 13.036], [3.386, 6.361, 15.654], [5.258, 4.515, 10.495], [10.244, 6.786, 13.906], [10.416, 4.211, 18.817], [7.018, 8.686, 14.43], [7.527, 10.266, 20.055], [6.485, 1.132, 16.578], [4.384, 1.4, 20.784]]}, "run_times": ["melt and quench of 2 cells with the learned potential PET-MAD, 64 runs (162 atoms): 2,665 to 5,609 s each on 4 vCPUs (AMD EPYC, Intel Xeon).", "r²SCAN relaxation, 119 runs (162 atoms): 107 to 829 s each on 16 vCPUs (AMD EPYC, Intel Xeon).", "HSE06 single point, 4 runs (162 atoms): 426 to 900 s each on 16 vCPUs (AMD EPYC, Intel Xeon)."]}